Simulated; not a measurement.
{"formula": "Sr4CaAu2O8", "space_group": "I4/mmm", "property": "infrared spectrum", "method": {"name": "r²SCAN, from the harmonic vibrations at Γ and the Born charges", "program": "dft", "known_error": "In our tests of r²SCAN on 200 measured infrared and Raman lines of 41 crystals, half of the frequencies were within 1.6% and nine in ten within 7%, soft ones worst, but no intensity was compared with a measurement."}, "notes": ["Only a few kinds of bond are examined in naming a mode's motion, so it may also stretch others.", "The lines are at their harmonic, transverse frequencies. Stability away from Γ wasn't calculated. Intensities are areas, averaged over directions and for a mole of the formula as it's written. A relative one has the largest as 100, and is null where symmetry forbids the line. Brackets give the direction of the field that is absorbed. Only the main shares of the kinetic energy are given.", "The values leave out spin–orbit coupling.", "The remaining notes are on the crystal's structure and ground state.", "In our tests on compounds of Rh, Ir, Pd, Pt or Au with oxygen or a halogen, the gap in r²SCAN was typically 30 to 50% narrower than HSE06's, which may itself be too wide."], "structure": {"cell": {"a": 8.222, "c": 6.491}, "sites": [["Sr", "8h", 0.2765, 0.2765, 0], ["Ca", "2a", 0, 0, 0], ["Au", "4d", 0, 0.5, 0.25], ["O", "16n", 0, 0.2533, 0.2351]], "relaxed_in": "r²SCAN", "starting_structure": "a calculated one, made by putting other elements into a structure from the Materials Project or the Crystallography Open Database and relaxing it with the learned potential PET-OMat"}, "values": {"infrared_active_lines": 10, "strongest_line_cm-1": 525, "its_intensity_km_per_mol": 2746, "total_intensity_km_per_mol": 7830, "highest_polar_longitudinal_frequency_cm-1": 610, "lines": [{"frequency_cm-1": 77, "symmetry": "A2u (∥ c)", "relative_intensity": 7, "raman_active": false, "kinetic_energy": "Ca 94%"}, {"frequency_cm-1": 88, "symmetry": "Eu (⊥ c)", "relative_intensity": 21, "raman_active": false, "kinetic_energy": "Sr 41%, Ca 40%, Au 16%"}, {"frequency_cm-1": 91, "symmetry": "B1u", "relative_intensity": null, "raman_active": false, "kinetic_energy": "Sr 96%"}, {"frequency_cm-1": 92, "symmetry": "B1g", "relative_intensity": null, "raman_active": true, "kinetic_energy": "Au 77%, Sr 20%", "motion": "shifts AuO₄ groups"}, {"frequency_cm-1": 98, "symmetry": "A2g", "relative_intensity": null, "raman_active": false, "kinetic_energy": "Sr 91%"}, {"frequency_cm-1": 109, "symmetry": "B2g", "relative_intensity": null, "raman_active": true, "kinetic_energy": "Sr 99%"}, {"frequency_cm-1": 117, "symmetry": "Eg", "relative_intensity": null, "raman_active": true, "kinetic_energy": "Au 83%", "motion": "shifts AuO₄ groups"}, {"frequency_cm-1": 122, "symmetry": "A2u (∥ c)", "relative_intensity": 5, "raman_active": false, "kinetic_energy": "Sr 54%, Au 44%"}, {"frequency_cm-1": 155, "symmetry": "A1g", "relative_intensity": null, "raman_active": true, "kinetic_energy": "Sr 100%"}, {"frequency_cm-1": 159, "symmetry": "B1g", "relative_intensity": null, "raman_active": true, "kinetic_energy": "Sr 80%, Au 20%"}, {"frequency_cm-1": 165, "symmetry": "Eu (⊥ c)", "relative_intensity": 18, "raman_active": false, "kinetic_energy": "Sr 68%, Au 22%"}, {"frequency_cm-1": 175, "symmetry": "Eg", "relative_intensity": null, "raman_active": true, "kinetic_energy": "Sr 60%, O 38%"}, {"frequency_cm-1": 194, "symmetry": "Eu (⊥ c)", "relative_intensity": 25, "raman_active": false, "kinetic_energy": "Sr 48%, Ca 46%"}, {"frequency_cm-1": 239, "symmetry": "Eg", "relative_intensity": null, "raman_active": true, "kinetic_energy": "O 65%, Sr 34%", "motion": "turns AuO₄ groups"}, {"frequency_cm-1": 244, "symmetry": "A2g", "relative_intensity": null, "raman_active": false, "kinetic_energy": "O 91%", "motion": "turns AuO₄ groups"}, {"frequency_cm-1": 259, "symmetry": "B2u", "relative_intensity": null, "raman_active": false, "kinetic_energy": "O 100%", "motion": "bends AuO₄ groups"}, {"frequency_cm-1": 289, "symmetry": "A2u (∥ c)", "relative_intensity": 54, "raman_active": false, "kinetic_energy": "O 85%", "motion": "bends AuO₄ groups"}, {"frequency_cm-1": 303, "symmetry": "B1u", "relative_intensity": null, "raman_active": false, "kinetic_energy": "O 96%", "motion": "turns AuO₄ groups"}, {"frequency_cm-1": 333, "symmetry": "Eg", "relative_intensity": null, "raman_active": true, "kinetic_energy": "O 98%", "motion": "bends AuO₄ groups"}, {"frequency_cm-1": 338, "symmetry": "A1u", "relative_intensity": null, "raman_active": false, "kinetic_energy": "O 100%", "motion": "bends AuO₄ groups"}, {"frequency_cm-1": 346, "symmetry": "Eu (⊥ c)", "relative_intensity": 55, "raman_active": false, "kinetic_energy": "O 92%", "motion": "bends AuO₄ groups"}, {"frequency_cm-1": 360, "symmetry": "B1g", "relative_intensity": null, "raman_active": true, "kinetic_energy": "O 97%", "motion": "bends AuO₄ groups"}, {"frequency_cm-1": 366, "symmetry": "Eu (⊥ c)", "relative_intensity": 0, "raman_active": false, "kinetic_energy": "O 95%", "motion": "turns AuO₄ groups"}, {"frequency_cm-1": 371, "symmetry": "A1g", "relative_intensity": null, "raman_active": true, "kinetic_energy": "O 100%", "motion": "bends AuO₄ groups"}, {"frequency_cm-1": 451, "symmetry": "B2g", "relative_intensity": null, "raman_active": true, "kinetic_energy": "O 99%", "motion": "bends AuO₄ groups"}, {"frequency_cm-1": 500, "symmetry": "B1g", "relative_intensity": null, "raman_active": true, "kinetic_energy": "O 100%", "motion": "stretches Au–O antisymmetrically"}, {"frequency_cm-1": 508, "symmetry": "Eg", "relative_intensity": null, "raman_active": true, "kinetic_energy": "O 87%", "motion": "stretches Au–O antisymmetrically"}, {"frequency_cm-1": 525, "symmetry": "Eu (⊥ c)", "relative_intensity": 100, "raman_active": false, "kinetic_energy": "O 85%", "motion": "stretches Au–O antisymmetrically"}, {"frequency_cm-1": 530, "symmetry": "B2u", "relative_intensity": null, "raman_active": false, "kinetic_energy": "O 100%", "motion": "stretches Au–O symmetrically"}, {"frequency_cm-1": 542, "symmetry": "A2u (∥ c)", "relative_intensity": 0, "raman_active": false, "kinetic_energy": "O 100%", "motion": "stretches Au–O antisymmetrically"}, {"frequency_cm-1": 586, "symmetry": "A1g", "relative_intensity": null, "raman_active": true, "kinetic_energy": "O 100%", "motion": "stretches Au–O symmetrically"}]}, "ground_state": {"method": "r²SCAN", "program": "dft", "energy_above_hull_meV_per_atom": 42, "magnetic_order": "none"}, "notes_on_the_results": {"notes": ["By symmetry, the optical modes are 3A1g + 4B1g + 2B2g + 5Eg, seen in Raman spectra alone; 4A2u + 6Eu, seen in infrared spectra alone; and A1u + 2A2g + 2B1u + 2B2u, seen in neither.", "The Born charges, as means over directions and each element's atoms, are 2.51 for Sr, 3.19 for Ca, 1.31 for Au and −1.98 for O. A line's dipole needn't follow from the mean Born charges, since their principal values run from 1.39 to 3.38 for Sr, from −0.13 to 2.03 for Au and from −2.66 to −1.63 for O."]}, "run_times": {"this_property": ["r²SCAN DFPT Γ-point phonons, permittivity and Born charges with their ground state (15 atoms, 96 k-points, further k-points of its own for the field's response): 2.2 min on 16 vCPUs (Intel Xeon)."]}}